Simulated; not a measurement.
{"formula": "Ni2RhSn", "space_group": "C2/m", "property": "orbital make-up of the electronic states", "method": {"name": "r²SCAN, with Löwdin's projections of the states", "program": "our DFT code", "known_error": "In our tests on 61 crystals, our DFT code and VASP agreed within 0.05 eV on a centre and 1 point on a share nine times in ten, but another choice of orbitals often changes a share by 10 to 60% of itself, and typically moves a centre by 0.1 eV, or by 0.3 for an early metal's d and 0.7 for a metal's p."}, "notes": ["Our DFT code projects the states on free atoms' orbitals, made orthogonal by Löwdin's method, and our own script averages over energy, so counts and shares are approximate.", "A shell's centre is the mean energy of the middle 80% of its filled states, over all its element's atoms, and its marks are the means around their 10% and 90% points. Its count includes its share of the bonds, so a formally empty shell has one too.", "Energies are from the Fermi level, and states are counted down to −12 eV, or −17 for Sn 5s and Sn 5p. A shell may have gaps between its marks, so its centre is a mean and needn't be a level. Weight in a distant band can pull a mark far out, and the centre too.", "Densities of states are of both spins, and are converged to about 5%, except beside narrow peaks and in dips. Those at the Fermi level are averaged over about 0.1 eV, so beside a steep edge they take in its tail.", "The rest of the states lies in shells that aren't named, such as most elements' outer s, or in no orbital, as between the atoms. Most metals' empty p shells aren't projected on, so their neighbours' counts and shares take in part of that weight.", "These states are calculated without spin–orbit coupling, which would split Sn 5p.", "The remaining notes are on the crystal's structure and ground state.", "r²SCAN can give a metal moments that are too large, or that the real one lacks, and can choose the wrong order."], "values": {"filled_shells": {"Ni 3d": {"electrons_per_atom": 8.9, "centre_eV": -1.83, "lower_mark_eV": -3.6, "upper_mark_eV": -0.6}, "Rh 4d": {"electrons_per_atom": 8.5, "centre_eV": -2.74, "lower_mark_eV": -4.9, "upper_mark_eV": -0.8}, "Sn 5s": {"electrons_per_atom": 1.4, "centre_eV": -8.72, "lower_mark_eV": -10.3, "upper_mark_eV": -3.8}, "Sn 5p": {"electrons_per_atom": 2.9, "centre_eV": -4.4, "lower_mark_eV": -6.5, "upper_mark_eV": -1.6}}, "states_at_the_fermi_level_per_eV_per_atom": 0.75, "mean_states_per_eV_per_atom_in_ranges_from_the_fermi_level": {"−1.5 to 0 eV": 1.7, "−0.3 to 0 eV": 0.82, "0 to 0.3 eV": 0.67, "0 to 1.5 eV": 0.5}, "shares_at_the_fermi_level_percent": {"Ni 3d": 65, "Rh 4d": 23, "Sn 5p": 7, "Sn 5s": 1, "the rest": 5}, "states_at_the_fermi_level_per_eV_per_atom_of_its_element": {"Ni 3d": 0.97, "Rh 4d": 0.69, "Sn 5s": 0.034, "Sn 5p": 0.2}}, "structure": {"cell": {"a": 8.104, "b": 3.912, "c": 7.805, "beta": 118.68}, "sites": [["Ni", "2a", 0, 0, 0], ["Ni", "2c", 0, 0, 0.5], ["Ni", "4i", 0.2454, 0, 0.3778], ["Rh", "4i", 0.2543, 0, 0.8719], ["Sn", "4i", 0.4983, 0, 0.7368]], "relaxed_in": "r²SCAN", "starting_structure": "a calculated one from the Alexandria database"}, "ground_state": {"method": "r²SCAN", "program": "our DFT code", "energy_above_hull_meV_per_atom": 57, "magnetic_order": "ferromagnetic"}, "notes_on_the_results": {"notes": ["Within 1.5 eV of the Fermi level the density of states, per eV and atom and averaged over about 0.1 eV, is highest (2.52) at −1.25 eV. It stays above half of that from −2.83 to −0.58 eV, which reaches beyond those 1.5 eV. Within 1.5 eV of the Fermi level it is lowest (0.33) at the upper end of that range."]}, "run_times": {"this_property": ["Our DFT code, r²SCAN single point with density of states (8 atoms, 10×10×10 k-mesh, 19×19×19 k-mesh for the density of states, spin-polarised): 4.8 min on 16 vCPUs (Intel Xeon)."]}}